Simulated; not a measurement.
{"formula": "C14H14FNO2", "space_group": "P-1", "property": "refractive index and optical absorption", "method": {"name": "r²SCAN+rVV10 by independent particles, moved to HSE06's gap, without excitons, local fields, phonons or spin–orbit coupling", "program": "dft", "known_error": "In our tests on three crystals of molecules or rare-gas atoms the refractive index was 6 to 9% too high, partly because their relaxed cells are denser than the measured ones."}, "notes": ["Local fields, which are strong in a molecule or a molecular ion, would lower the index most along its bonds, and can halve the birefringence, though they hardly changed a carbonate's.", "The onsets rest on HSE06's gap, which is too narrow in such crystals, and leave out excitons, which lower a real edge and so take back much of that error, or reverse it. In our two tests, that gap lay 0.3 and 0.4 eV above the measured edge of absorption.", "Coordinates of k are in the reciprocal axes of the conventional cell.", "The remaining notes are on the crystal's structure and ground state.", "In a crystal of molecules, the gap in r²SCAN+rVV10 was typically 35 to 45% narrower than by G₀W₀ in our tests."], "structure": {"cell": {"a": 7.958, "b": 8.083, "c": 8.802, "alpha": 98.69, "beta": 91.23, "gamma": 97.81}, "sites": [["C", "2i", -0.0113, 0.2452, 0.427], ["C", "2i", 0.0318, 0.9988, 0.2457], ["C", "2i", 0.0862, 0.701, 0.1712], ["C", "2i", 0.083, 0.1181, 0.3752], ["C", "2i", 0.1214, 0.9955, 0.8307], ["C", "2i", 0.1634, 0.7496, 0.6517], ["C", "2i", 0.2196, 0.8705, 0.7788], ["C", "2i", 0.2296, 0.6194, 0.0952], ["C", "2i", 0.2494, 0.4465, 0.137], ["C", "2i", 0.3044, 0.9188, 0.1524], ["C", "2i", 0.3483, 0.4575, 0.2892], ["C", "2i", 0.3837, 0.7587, 0.1286], ["C", "2i", 0.4839, 0.4256, 0.7067], ["C", "2i", 0.4841, 0.753, 0.2796], ["H", "2i", 0.0343, 0.3351, 0.5284], ["H", "2i", 0.1234, 0.3735, 0.1392], ["H", "2i", 0.1628, 0.0896, 0.9304], ["H", "2i", 0.1933, 0.6024, 0.972], ["H", "2i", 0.2391, 0.6506, 0.6136], ["H", "2i", 0.2721, 0.5063, 0.3838], ["H", "2i", 0.3156, 0.3786, 0.045], ["H", "2i", 0.3417, 0.87, 0.8353], ["H", "2i", 0.3691, 0.3308, 0.306], ["H", "2i", 0.3978, 0.1602, 0.7147], ["H", "2i", 0.4108, 0.4219, 0.5994], ["H", "2i", 0.4054, 0.4726, 0.8002], ["H", "2i", 0.4113, 0.799, 0.3781], ["H", "2i", 0.4696, 0.7607, 0.0337], ["O", "2i", 0.051, 0.3662, 0.7968], ["O", "2i", 0.3681, 0.0621, 0.1452], ["N", "2i", 0.1368, 0.8761, 0.1934], ["F", "2i", 0.2279, 0.1078, 0.452]], "relaxed_in": "r²SCAN+rVV10", "starting_structure": "a measured one from the Crystallography Open Database"}, "values": {"refractive_index_at_long_wavelengths": 1.71, "electronic_permittivity": 2.92, "refractive_index_at_589_nm": 1.74, "refractive_index_at_589_nm_by_polarisation": {"at 25° from c": 1.63, "at 44° from a": 1.78, "at 39° from b": 1.81}, "birefringence_at_long_wavelengths": 0.16, "birefringence_at_589_nm": 0.178, "abbe_number": 33, "onset_of_direct_absorption_at_1_per_μm_eV": 5.19, "onset_above_band_gap_eV": 0.06, "onset_of_direct_absorption_at_10_per_μm_eV": 5.28, "direct_absorption_at_589_nm_per_μm": 0, "efficiency_of_an_ideal_solar_cell_0.5_μm_thick_by_direct_absorption_percent": 0.0}, "ground_state": {"method": "r²SCAN+rVV10", "program": "dft", "energy_above_hull_meV_per_atom": 187, "magnetic_order": "none"}, "notes_on_the_results": {"notes": ["Every transition is moved up by 0.90 eV, which makes the least direct gap 5.19 eV, as in HSE06. The band gap in HSE06 is 5.13 eV, and without phonons nothing is absorbed between the two.", "The transition across r²SCAN+rVV10's least direct gap, at a point near k = (0, 0.13, −0.42), is weak: its Kane energy 2|p|²/m is 0.19 eV, as a mean over polarisations. The first transition at that point whose mean Kane energy is 1 eV or more lies 0.40 eV higher. But absorption is strong just above that gap, so the transition across the least direct gap doesn't describe the edge.", "The polarisations' onsets lie close together: their spread, from where one reaches 1 per μm to where all do, is 0.04 eV.", "Up to 12 eV, the mean ε₂, smoothed by 0.1 eV, has a peak of 3.7 at 5.8 eV.", "The remaining notes are on the crystal's structure and ground state.", "Its volume ends 6% smaller than in the measured structure from which it began. The calculation leaves out thermal and zero-point expansion."]}, "run_times": {"this_property": ["HSE06 single point with band energies (64 atoms, 12 k-points, bands at 8 k-points): 20 s on 16 vCPUs (AMD EPYC).", "r²SCAN+rVV10 single point with independent-particle optics (64 atoms, 36 k-points, 237 bands, k·p interpolation between the k-points): 2.4 min on 16 vCPUs (AMD EPYC).", "r²SCAN+rVV10 single point with independent-particle optics (64 atoms, 36 k-points, 1 k-point for the optics, 93 empty bands): 42 s on 16 vCPUs (Intel Xeon).", "Together these used 55 vCPU-minutes."]}}